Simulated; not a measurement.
{"formula": "CaYCu2Ge2", "space_group": "P-3m1", "property": "electric field gradients and quadrupole couplings", "method": {"name": "r²SCAN", "program": "dft", "known_error": "In our tests on 74 crystals, 83 quadrupole couplings of various elements lay typically 10% from the measured ones, and within 25% four times in five, though small ones can be far off."}, "notes": ["The gradients are for atoms at rest. Vzz is the tensor's principal value of largest size. A coupling is the size of eQVzz/h, for the isotope's tabulated quadrupole moment Q (Stone, IAEA, INDC(NDS)-0833, 2021)."], "caution": "Some of these results are doubtful; see the notes after them.", "structure": {"cell": {"a": 4.133, "c": 8.089}, "sites": [["Ca", "1a", 0, 0, 0], ["Y", "1b", 0, 0, 0.5], ["Cu", "2d", "1/3", "2/3", 0.2596], ["Ge", "2d", "1/3", "2/3", 0.7397]], "relaxed_in": "r²SCAN", "starting_structure": "a calculated one from the Alexandria database"}, "values": {"sites": {"Ca": {"Vzz_1e21_V_per_m2": -0.76, "asymmetry": 0.0, "isotope": "43Ca", "quadrupole_coupling_size_MHz": 0.753, "highest_NQR_line_MHz": 0.161}, "Y": {"Vzz_1e21_V_per_m2": -0.22, "asymmetry": 0.0}, "Cu": {"Vzz_1e21_V_per_m2": 4.77, "asymmetry": 0.0, "Vzz_axis": "along c", "isotope": "63Cu", "quadrupole_coupling_size_MHz": 25.4, "highest_NQR_line_MHz": 12.7}, "Ge": {"Vzz_1e21_V_per_m2": -1.45, "asymmetry": 0.0, "isotope": "73Ge", "quadrupole_coupling_size_MHz": 6.86, "highest_NQR_line_MHz": 1.14}}}, "ground_state": {"method": "r²SCAN", "program": "dft", "energy_above_hull_meV_per_atom": 0, "magnetic_order": "none"}, "notes_on_the_results": {"notes": ["By Löwdin's projections, Cu's d orbitals hold 9.71 electrons, and dxy + dx²−y² − (dxz + dyz)/2 − dz² is −0.09, with z along the axis of Vzz. These counts move charge from anions to cations, so they compare only between sites with like neighbours, and to about 0.03 electron. A positive imbalance makes Vzz more positive, but uneven p orbitals, which aren't counted, often outweigh it.", "At Ca, Y and Ge, a coarser mesh of k-points may change the gradient by up to a quarter, or by 0.04 × 10²¹ V/m² where it is small."]}, "run_times": {"this_property": ["r²SCAN single point with electric field gradients (6 atoms, 4,000 k-points): 15 s on 16 vCPUs (AMD EPYC).", "r²SCAN single point with electric field gradients (6 atoms, 1,944 k-points): 27 s on 4 vCPUs (AMD EPYC).", "r²SCAN single point (6 atoms, 882 k-points): 19 s on 4 vCPUs (AMD EPYC).", "Together these used 7.1 vCPU-minutes."]}}